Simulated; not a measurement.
{"formula": "ScNi9Ge2", "space_group": "P4/mmm", "property": "orbital make-up of the electronic states", "method": {"name": "r²SCAN, with Löwdin's projections of the states", "program": "our DFT code", "known_error": "In our tests on 61 crystals, our DFT code and VASP agreed within 0.05 eV on a centre and 1 point on a share nine times in ten, but another choice of orbitals often changes a share by 10 to 60% of itself, and typically moves a centre by 0.1 eV, or by 0.3 for an early metal's d and 0.7 for a metal's p."}, "notes": ["Our DFT code projects the states on free atoms' orbitals, made orthogonal by Löwdin's method, and our own script averages over energy, so counts and shares are approximate.", "A shell's centre is the mean energy of the middle 80% of its filled states, over all its element's atoms, and its marks are the means around their 10% and 90% points. Its count includes its share of the bonds, so a formally empty shell has one too.", "Energies are from the Fermi level, and states are counted down to −12 eV, or −17 for Sc 3d, Ge 4s and Ge 4p. A shell may have gaps between its marks, so its centre is a mean and needn't be a level. Weight in a distant band can pull a mark far out, and the centre too.", "Densities of states are of both spins, and are converged to about 5%, except beside narrow peaks and in dips. Those at the Fermi level are averaged over about 0.1 eV, so beside a steep edge they take in its tail.", "The rest of the states lies in shells that aren't named, such as most elements' outer s, or in no orbital, as between the atoms. Most metals' empty p shells aren't projected on, so their neighbours' counts and shares take in part of that weight.", "The d shell of Sc is wide enough to take in part of the neighbours' states, so its weight in the filled states and at the Fermi level can be too high."], "caution": "The crystal's structure or ground state is in some doubt; see the notes after the results.", "values": {"filled_shells": {"Sc 3d": {"electrons_per_atom": 2.1, "centre_eV": -2.58, "lower_mark_eV": -4.4, "upper_mark_eV": -1.0}, "Ni 3d": {"electrons_per_atom": 8.9, "centre_eV": -1.95, "lower_mark_eV": -3.7, "upper_mark_eV": -0.7}, "Ge 4s": {"electrons_per_atom": 1.5, "centre_eV": -9.84, "lower_mark_eV": -11.7, "upper_mark_eV": -3.4}, "Ge 4p": {"electrons_per_atom": 3.1, "centre_eV": -4.97, "lower_mark_eV": -7.1, "upper_mark_eV": -2.2}}, "states_at_the_fermi_level_per_eV_per_atom": 0.61, "mean_states_per_eV_per_atom_in_ranges_from_the_fermi_level": {"−1.5 to 0 eV": 1.99, "−0.3 to 0 eV": 0.85, "0 to 0.3 eV": 0.44, "0 to 1.5 eV": 0.43}, "shares_at_the_fermi_level_percent": {"Ni 3d": 85, "Ge 4p": 5, "Sc 3d": 2, "Ge 4s": 1, "the rest": 8}, "states_at_the_fermi_level_per_eV_per_atom_of_its_element": {"Sc 3d": 0.13, "Ni 3d": 0.69, "Ge 4s": 0.029, "Ge 4p": 0.18}}, "structure": {"cell": {"a": 3.598, "c": 10.63}, "sites": [["Sc", "1a", 0, 0, 0], ["Ni", "1c", 0.5, 0.5, 0], ["Ni", "2e", 0, 0.5, 0.5], ["Ni", "2h", 0.5, 0.5, 0.3398], ["Ni", "4i", 0, 0.5, 0.1783], ["Ge", "2g", 0, 0, 0.3367]], "relaxed_in": "r²SCAN", "starting_structure": "a calculated one from the Alexandria database"}, "ground_state": {"method": "r²SCAN", "program": "our DFT code", "energy_above_hull_meV_per_atom": 30, "magnetic_order": "ferromagnetic", "kind_of_order_is_decided_in_this_method": false}, "notes_on_the_results": {"notes": ["Within 1.5 eV of the Fermi level the density of states, per eV and atom and averaged over about 0.1 eV, is highest (3.24) at −1.30 eV. It stays above half of that from −1.78 to −0.68 eV, which reaches beyond those 1.5 eV. Within 1.5 eV of the Fermi level it is lowest (0.27) at +0.35 eV.", "The remaining notes are on the crystal's structure and ground state.", "The magnetic order is undecided, since the lowest states are too close to rank with confidence. DFT often gives a metal weak moments that the real one lacks, so this one's may not be real."]}, "run_times": {"this_property": ["Our DFT code, r²SCAN single point with density of states (12 atoms, 400 k-points, 2,268-point k-mesh for the density of states, spin-polarised): 66 s on 16 vCPUs (AMD EPYC)."]}}